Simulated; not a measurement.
{"formula": "Ba2SiO4", "space_group": "Pnma", "property": "Raman spectrum", "method": {"name": "harmonic modes at Γ, from force constants, Born charges and Raman tensors by perturbation theory in r²SCAN, with Placzek's formula for a powder's areas at 532 nm and 300 K, off resonance", "program": "The DFT code, with our own scripts for the modes, their symmetries and their areas", "known_error": "In our tests on 40 insulators, half of 110 measured Raman lines were met within 1.4%, and nine in ten within 7%; the line of largest area was the one that is measured strongest in 8 of 10 crystals (whose spectra we took from memory), and no efficiency was set against a measured one."}, "notes": ["Strongest means of largest area. Widths aren't calculated, and a narrow line may stand taller.", "The remaining notes are on the crystal's structure and ground state.", "The gap in r²SCAN is typically 20 to 30% too narrow, by our tests."], "structure": {"cell": {"a": 7.521, "b": 5.802, "c": 10.257}, "sites": [["Ba", "4c", 0.0086, 0.25, 0.1943], ["Ba", "4c", 0.3389, 0.25, 0.9155], ["Si", "4c", 0.272, 0.25, 0.5794], ["O", "4c", 0.194, 0.25, 0.4291], ["O", "4c", 0.4886, 0.25, 0.584], ["O", "8d", 0.1929, 0.0189, 0.6499]], "relaxed_in": "r²SCAN", "starting_structure": "a calculated one from the Materials Project"}, "values": {"lines_allowed_by_symmetry": 42, "strongest_line_cm-1": 823, "strongest_line_percent_of_area": 21, "strongest_line_efficiency_1e-9_per_cm_per_sr": 32, "total_efficiency_1e-9_per_cm_per_sr": 150, "lines": [{"frequency_cm-1": 64, "symmetry": "B3g", "area_percent_of_strongest": 34, "kinetic_energy_and_motion": "Ba 53%, O 47%"}, {"frequency_cm-1": 82, "symmetry": "B3g", "area_percent_of_strongest": 40, "kinetic_energy_and_motion": "Ba 52%, O 48%"}, {"frequency_cm-1": 179, "symmetry": "B3g", "area_percent_of_strongest": 42, "kinetic_energy_and_motion": "O 85%; turns SiO₄ groups"}, {"frequency_cm-1": 185, "symmetry": "Ag", "area_percent_of_strongest": 21, "kinetic_energy_and_motion": "O 73%, Si 21%; shifts SiO₄ groups"}, {"frequency_cm-1": 204, "symmetry": "Ag", "area_percent_of_strongest": 22, "kinetic_energy_and_motion": "O 72%, Si 20%; shifts SiO₄ groups"}, {"frequency_cm-1": 823, "symmetry": "Ag", "area_percent_of_strongest": 100, "kinetic_energy_and_motion": "O 94%; stretches Si–O"}, {"frequency_cm-1": 861, "symmetry": "Ag", "area_percent_of_strongest": 22, "kinetic_energy_and_motion": "O 60%, Si 40%; stretches Si–O antisymmetrically"}, {"frequency_cm-1": 914, "symmetry": "Ag", "area_percent_of_strongest": 17, "kinetic_energy_and_motion": "O 54%, Si 46%; stretches Si–O antisymmetrically"}, {"frequency_cm-1": 933, "symmetry": "B2g", "area_percent_of_strongest": "<1", "kinetic_energy_and_motion": "O 54%, Si 46%; stretches Si–O antisymmetrically"}], "other_lines_cm-1": [58, 65, 70, 84, 87, 90, 97, 98, 108, 127, 132, 146, 148], "optical_modes_by_where_symmetry_allows_them": {"Raman": "13Ag + 8B1g + 13B2g + 8B3g", "infrared": "12B1u + 7B2u + 12B3u", "neither Raman nor infrared": "8Au"}, "mean_electronic_permittivity": 3.35}, "ground_state": {"method": "r²SCAN", "program": "dft", "energy_above_hull_meV_per_atom": 0, "magnetic_order": "none"}, "notes_on_the_results": {"notes": ["Of the 42 lines, 9 are described in full, and 20 of the highest aren't listed at all. What is described has about 63% of the area, and takes in the 8 strongest.", "A separate calculation of its harmonic spectrum, by frozen waves, found no imaginary mode at its own wavevectors."]}, "run_times": {"this_property": ["r²SCAN DFPT Γ-point phonons, permittivity and Born charges with their ground state (28 atoms, 24 k-points, 32-point k-mesh for the field's response in a reduced basis): 9.3 min on 16 vCPUs (AMD EPYC).", "r²SCAN DFPT Raman tensors and χ⁽²⁾ with their ground state (28 atoms, 12 k-points, 96-point k-mesh for the field's response in a reduced basis): 25 min on 16 vCPUs (AMD EPYC).", "Together these used 9.2 vCPU-hours."]}}